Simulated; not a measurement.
{"formula": "Mg8Ag2Ga", "space_group": "Immm", "property": "optical response and colour of a metal", "method": {"name": "r²SCAN", "program": "dft", "known_error": "In our tests on 21 metals, its reflectance near 633 nm missed the measured one by 4 percentage points in the median, but by 19 to 28 in copper, TiN and AuAl₂, and in an earlier test by 38 in VN."}, "notes": ["The spectrum is that of independent particles, without local fields or spin–orbit coupling. The free electrons' damping isn't calculated, but taken as 0.1 eV. The transitions between bands are smeared by 0.1 eV, and their lifetimes, which would smooth peaks and dips, are left out.", "A reflectance is a flat surface's at normal incidence, and the colour is that of its mirror reflection in daylight. They and ε are means over polarisations. The film is free-standing and has that mean ε, and the sunlight is AM1.5G. The sphere is far smaller than the wavelength, and a value for a range is a mean over photon energy.", "The lowest plasmon is taken as the first energy at which ε₁ rises through zero with an ε₂ under 2, or under 5 if that zero is sharp. The strongest peak of energy loss can lie far higher. Over 8 eV ε₁ often grazes zero, so the plasmon can be many eV wide, and another zero could have counted. Its energy hasn't been tested against measurement."], "caution": "The crystal's structure or ground state is in some doubt; see the notes after the results.", "structure": {"cell": {"a": 4.659, "b": 6.816, "c": 13.998}, "sites": [["Mg", "4g", 0, 0.2805, 0], ["Mg", "4i", 0, 0, 0.1677], ["Mg", "8l", 0, 0.2305, 0.3459], ["Ag", "4j", 0.5, 0, 0.32], ["Ga", "2b", 0, 0.5, 0.5]], "relaxed_in": "r²SCAN", "starting_structure": "a calculated one from the Alexandria database"}, "values": {"unscreened_plasma_energy_of_free_electrons_eV": 5.71, "least_unscreened_plasma_energy_over_polarisations_eV": 5.34, "polarisation_of_plasmon_and_onset": "along a", "lowest_plasmon_eV": 10.82, "interband_onset_eV": null, "reflectance_percent": {"450 nm": 79, "550 nm": 78, "633 nm": 75, "650 nm": 74}, "permittivity_at_633_nm": {"ε1": -22, "ε2": 32}, "interband_ε2": {"0.5 eV": 73, "0.75 eV": 48, "1 eV": 27, "1.25 eV": 30, "1.5 eV": 42, "2 eV": 30, "3 eV": 7.4, "5 eV": 1.4}, "plasmonic_quality_−ε1/ε2_at_633_nm": 0.69, "colour_CIELAB": {"L*": 91, "a*": -1, "b*": -1, "C*": 2}, "sunlight_absorbed_by_an_opaque_piece_percent": 25, "daylight_through_a_10_nm_film_percent": 14, "width_of_hyperbolic_range_eV": 0.0, "absorption_of_a_small_sphere_in_water_um2_per_um3": {"400 to 700 nm": 8.4, "700 to 1350 nm": 3.6}, "mean_interband_ε2_from_800_to_2500_nm": 39}, "ground_state": {"method": "r²SCAN", "program": "dft", "energy_above_hull_meV_per_atom": 27, "magnetic_order": "none"}, "notes_on_the_results": {"notes": ["The free electrons' plasma energy is 5.71 eV (6.2 along a, 5.3 along b and 5.5 along c). The plasmon is given for light polarised along a, where the crystal conducts best. With the transitions between bands, the lowest plasmon lies at 10.82 eV, where that polarisation's ε₁ rises through zero and ε₂, with the free electrons' part, is 0.50.", "Up to 8 eV, the mean ε₂ of the transitions between bands has a local peak of 47 at 1.6 eV. For light polarised along a, the ε₂ of the transitions between bands is already over 1 at 0.3 eV, the lowest energy that is looked at, so no onset is given. A clear window, in which it stays under 1 just above the plasmon, is looked for only where the plasmon lies under 5 eV.", "At 633 nm, depending on the polarisation, it reflects 76% along a, 74% along b and 74% along c, a contrast of 3 points by the unrounded values.", "Between 0.5 and 5 eV, a small sphere of it in water absorbs with its most prominent peak at 1.21 eV, where its cross-section for each volume is 4.3 μm² per μm³ and ε is −3.4 + 30i for the polarisation that absorbs most. By 5 eV that cross-section has risen further, to 291. The sphere's plasmon needs ε₁ near −3.5 and a small ε₂.", "From 1.41 eV to 1.51 eV, ε₁ is negative for one polarisation and positive for another, and that is the widest of several such stretches. But to count as hyperbolic it has to be larger in size than ε₂ in both, and no such range is 0.05 eV wide. Within that stretch it comes nearest at 1.47 eV, where ε is −2.4 + 40i along a, −1.6 + 43i along b and 1.1 + 40i along c.", "The remaining notes are on the crystal's structure and ground state.", "The crystal's relaxation moved far from the starting structure.", "The crystal's relaxation began in space group C2/m with 11 atoms in the primitive cell, and ended within 0.03 Å of the higher symmetry of space group Immm."]}, "run_times": {"this_property": ["r²SCAN single point with independent-particle optics (11 atoms, 315 k-points, 131 bands, k·p interpolation between the k-points): 51 s on 16 vCPUs (AMD EPYC)."]}}